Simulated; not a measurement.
{"material": "amorphous SiO₂/largely crystalline HfO₂ with an oxide layer of 75% Sn and 25% La", "family": "dipole layers between amorphous silica and largely crystalline hafnia", "design": {"dopant": "Sn", "codopant": "La", "share": 25}, "added_cations_1e14_per_cm2": {"La": 1.81, "Sn": 5.44}, "method": "Learned potentials made this structure. NEP89 quenched the two films, and PET-MAD relaxed them, and then, with every mass set to 25 u, melted the middle of the stack at 5000 K, held it at 3200 K for 4.5 ps, cooled it to 1400 K in 9 ps and then to 100 K, and relaxed it. r²SCAN at 500 eV (PAW, Γ point, dipole correction) then relaxed it for up to 12 steps, towards 0.12 eV/Å. Atoms tagged 0 stayed where the potentials put them, and those tagged 2 moved as one body. The undoped stacks' and crystalline oxides' values were calculated beforehand in the DFT code, with the same PAW files. A threshold shift is the vacuum step of a blank, which is the same stack with a layer of HfO₂, less this stack's.", "check_against_measurements": "This method missed its check: for six elements, differences between mean shifts were 0.32 V off, where 0.25 was allowed and predicting no change gives 0.44. That supports a large change's direction, and not its size. The other quantities are unchecked. No measured shift was compared for Sn.", "limits": "There is no silicon channel, gate metal or fixed charge, and the layer was put at the interface by hand. The potentials have no explicit long-range electrostatics. PET-MAD's energies favour large dipoles more than r²SCAN's do, so it probably exaggerates differences between layers. The slab's free faces can set its gap. The melt's height is fixed by an assumed volume for each oxide, which the added thickness mostly repeats.", "note": "This is one small glass. Its step scatters from glass to glass by 0.6 to 1.2 V, depending on the layer, so only the mean of many is a prediction. A state's shares are as the DFT code divides it among the atoms, and another division would give other shares.", "zero_of_the_shifts": "The blank only adds HfO₂ to HfO₂, which should shift nothing, yet its vacuum step lies 0.26 ± 0.05 V from that of the stack with no layer, for an unknown cause. So the zero of these shifts is unsure by about that much, and those from the blank were mostly more negative than the measured ones. This layer's mean shift is negative from the blank and positive from the stack with no layer, so the calculation doesn't show which way it moves a threshold.", "threshold_shift_of_all_cells_V": {"mean": -0.218, "standard_error": 0.074, "cells": 124, "mean_from_the_stack_with_no_layer": 0.048}, "r2SCAN": {"vacuum_step_hafnia_less_silica_eV": -0.75, "slab_gap_eV": 0.977, "highest_filled_state_shares": {"O": 0.94, "Si": 0.0, "Hf": 0.05, "Sn": 0.01, "La": 0.0}, "lowest_empty_state_shares": {"O": 0.57, "Si": 0.05, "Hf": 0.0, "Sn": 0.37, "La": 0.0}, "threshold_shift_V": -0.77, "largest_force_left_eV_per_angstrom": 0.918, "dopants": {"La": {"effective_coordination_number": 4.65, "oxygen_bond_angstrom": 2.346, "share_of_its_oxygens_on_Si": 0.4, "share_of_its_oxygens_on_Hf": 0.5}, "Sn": {"effective_coordination_number": 4.59, "oxygen_bond_angstrom": 2.017, "share_of_its_oxygens_on_Si": 0.56, "share_of_its_oxygens_on_Hf": 0.36}}, "Si_O_Si_bridges": 40, "oxygens_on_one_Si": 16, "O_O_bonds": 0}, "structure_from_the_learned_potentials": {"cell_angstrom": [10.5, 10.5, 30.0], "elements": "O Si O Si O O O Si O O Si Si O O Si Si O Si O Si O O O O O O Si O O Si Si O Si O O O O O O O O O Si O Si Si Si Si O O O O O O O O Si Si O O O O Si Si O O Si O O O O Si O O Hf O Hf O O O O O O O Hf Hf O Hf O O O O O O O O O O O Hf O Hf O O O Hf Hf O Hf O Hf O O O O Hf O O O O O Hf Hf Hf O Hf O Hf O O O O O Hf Hf O Hf Hf Hf O Hf O Hf O O O Sn O Sn Sn O O O O Sn La Sn O O O O O Sn O O La O", "tags": "10011010111001110001011000111001110010000001100101111000100010110011111012112111111111122212211122222221211122212221212122211111222121122221112211111111111111111111111", "positions_angstrom": [[6.292, 1.764, 12.647], [8.084, 5.656, 6.85], [2.458, 1.23, 8.047], [6.809, 10.157, 16.452], [4.352, 6.294, 10.167], [4.621, 7.228, 5.755], [2.51, 3.001, 10.163], [8.967, 0.831, 7.435], [3.929, 7.795, 12.254], [6.066, 8.222, 10.841], [2.205, 2.846, 11.807], [7.81, 8.662, 7.052], [7.625, 8.585, 8.685], [8.303, 6.517, 10.818], [2.309, 7.716, 12.416], [6.683, 9.293, 9.835], [8.011, 5.58, 8.479], [2.859, 3.557, 6.017], [8.404, 7.239, 6.523], [9.026, 4.293, 15.129], [5.014, 1.647, 7.493], [1.763, 9.25, 12.526], [0.662, 0.505, 10.939], [6.356, 9.006, 6.42], [0.539, 3.223, 8.215], [4.599, 8.04, 8.219], [7.042, 1.6, 11.272], [9.47, 4.197, 10.024], [5.906, 6.016, 12.34], [5.016, 5.669, 6.169], [3.93, 6.607, 8.645], [7.283, 10.474, 10.873], [1.225, 7.379, 9.507], [0.599, 2.969, 11.816], [9.648, 1.973, 6.486], [4.716, 5.544, 7.747], [8.248, 3.558, 16.38], [10.43, 6.488, 9.203], [6.643, 5.344, 6.085], [5.637, 10.237, 9.008], [2.336, 6.854, 8.403], [2.965, 3.714, 7.629], [6.07, 1.26, 8.64], [8.545, 2.239, 11.414], [5.078, 7.047, 11.415], [10.417, 3.417, 6.696], [4.815, 8.59, 6.689], [1.385, 0.284, 12.376], [9.85, 0.458, 8.729], [9.428, 9.111, 10.866], [9.802, 0.932, 16.028], [2.613, 1.334, 12.306], [1.707, 7.099, 11.024], [3.967, 4.629, 5.422], [7.546, 1.38, 7.993], [0.984, 8.976, 9.294], [0.179, 1.649, 14.915], [3.644, 0.997, 6.904], [3.87, 9.921, 6.474], [9.304, 4.615, 6.466], [2.849, 3.752, 13.024], [1.226, 3.705, 5.714], [9.078, 5.729, 9.676], [9.626, 3.477, 11.456], [8.76, 9.914, 6.647], [3.258, 1.998, 5.658], [10.401, 9.998, 9.936], [8.514, 7.556, 13.502], [6.165, 2.149, 9.993], [0.338, 0.713, 13.574], [7.016, 1.194, 15.96], [2.073, 2.758, 8.581], [1.968, 4.493, 16.66], [3.173, 9.06, 22.756], [3.133, 0.548, 16.496], [0.304, 4.937, 19.357], [1.421, 7.945, 23.041], [2.095, 10.233, 20.645], [10.284, 8.325, 16.218], [2.904, 4.454, 19.634], [4.62, 0.059, 19.729], [8.458, 7.81, 20.924], [5.129, 2.391, 20.827], [5.837, 6.97, 18.586], [3.148, 1.355, 20.295], [3.421, 6.11, 20.5], [7.08, 1.937, 18.881], [10.172, 0.032, 24.144], [8.42, 4.13, 24.57], [4.919, 4.129, 24.578], [1.334, 7.399, 20.951], [8.423, 1.324, 24.519], [1.424, 9.384, 24.568], [4.788, 7.78, 20.983], [7.652, 4.606, 14.218], [4.575, 4.726, 15.343], [10.171, 9.06, 22.755], [8.42, 9.382, 24.57], [4.921, 6.572, 24.52], [3.173, 5.28, 24.146], [10.168, 1.282, 22.559], [3.173, 0.029, 24.147], [1.418, 6.574, 24.513], [7.973, 5.42, 20.076], [1.417, 1.325, 24.517], [9.993, 1.55, 20.391], [9.964, 6.289, 20.38], [10.418, 10.32, 19.251], [6.672, 0.03, 24.146], [3.174, 3.81, 22.755], [8.42, 2.694, 23.044], [8.399, 2.732, 20.958], [6.667, 3.811, 22.757], [3.173, 1.283, 22.564], [4.922, 9.381, 24.573], [5.486, 5.849, 16.829], [6.666, 6.534, 22.564], [7.191, 6.413, 16.222], [6.669, 9.061, 22.754], [1.325, 2.393, 20.878], [10.171, 6.532, 22.56], [8.42, 7.945, 23.044], [6.67, 5.279, 24.148], [1.466, 8.877, 19.419], [6.628, 9.109, 19.585], [8.727, 9.209, 19.276], [2.703, 9.594, 17.95], [4.635, 8.65, 18.448], [1.424, 4.132, 24.57], [3.173, 6.533, 22.562], [4.925, 1.324, 24.522], [7.98, 10.218, 17.669], [8.423, 6.571, 24.514], [6.599, 3.868, 19.834], [6.58, 6.99, 20.425], [10.172, 3.808, 22.755], [4.921, 7.943, 23.045], [1.423, 2.694, 23.043], [10.172, 5.28, 24.143], [8.422, 0.127, 20.672], [6.46, 0.703, 20.358], [3.021, 7.442, 19.079], [4.92, 2.693, 23.047], [6.67, 1.285, 22.562], [5.311, 5.265, 20.631], [4.231, 7.441, 16.754], [1.499, 3.646, 18.438], [9.77, 5.681, 15.405], [8.694, 7.47, 15.55], [8.533, 1.813, 17.298], [10.05, 3.117, 14.572], [1.918, 6.916, 13.723], [2.565, 1.886, 18.385], [2.608, 9.75, 15.274], [2.903, 3.607, 15.1], [6.111, 2.865, 14.62], [7.864, 5.891, 12.628], [1.68, 1.928, 15.514], [7.277, 9.016, 15.459], [5.932, 4.31, 18.09], [5.245, 10.065, 16.992], [10.149, 7.733, 18.99], [8.622, 9.572, 12.701], [9.389, 4.643, 12.517], [10.086, 2.45, 18.541], [1.932, 7.598, 15.852], [4.161, 2.054, 15.568]]}, "structure_after_r2SCAN": {"cell_angstrom": [10.5, 10.5, 30.0], "elements": "O Si O Si O O O Si O O Si Si O O Si Si O Si O Si O O O O O O Si O O Si Si O Si O O O O O O O O O Si O Si Si Si Si O O O O O O O O Si Si O O O O Si Si O O Si O O O O Si O O Hf O Hf O O O O O O O Hf Hf O Hf O O O O O O O O O O O Hf O Hf O O O Hf Hf O Hf O Hf O O O O Hf O O O O O Hf Hf Hf O Hf O Hf O O O O O Hf Hf O Hf Hf Hf O Hf O Hf O O O Sn O Sn Sn O O O O Sn La Sn O O O O O Sn O O La O", "tags": "10011010111001110001011000111001110010000001100101111000100010110011111012112111111111122212211122222221211122212221212122211111222121122221112211111111111111111111111", "positions_angstrom": [[6.291, 1.851, 12.633], [8.084, 5.656, 6.85], [2.458, 1.23, 8.047], [6.774, 10.364, 15.788], [4.313, 6.266, 10.168], [4.621, 7.228, 5.755], [2.473, 2.978, 10.158], [8.967, 0.831, 7.435], [3.871, 7.874, 12.194], [6.036, 8.178, 10.802], [2.117, 2.884, 11.767], [7.81, 8.662, 7.052], [7.625, 8.585, 8.685], [8.351, 6.617, 10.781], [2.255, 7.716, 12.34], [6.655, 9.262, 9.828], [8.011, 5.58, 8.479], [2.859, 3.557, 6.017], [8.404, 7.239, 6.523], [8.949, 4.448, 15.005], [5.014, 1.647, 7.493], [1.629, 9.224, 12.385], [0.783, 0.603, 10.824], [6.356, 9.006, 6.42], [0.539, 3.223, 8.215], [4.599, 8.04, 8.219], [7.019, 1.582, 11.277], [9.43, 4.215, 10.022], [5.849, 6.07, 12.335], [5.016, 5.669, 6.169], [3.93, 6.607, 8.645], [7.225, 10.387, 11.049], [1.225, 7.372, 9.476], [0.514, 3.055, 11.838], [9.648, 1.973, 6.486], [4.716, 5.544, 7.747], [8.225, 3.812, 16.304], [10.43, 6.488, 9.203], [6.643, 5.344, 6.085], [5.637, 10.237, 9.008], [2.336, 6.854, 8.403], [2.965, 3.714, 7.629], [6.07, 1.26, 8.64], [8.57, 2.101, 11.324], [4.999, 7.066, 11.392], [10.417, 3.417, 6.696], [4.815, 8.59, 6.689], [1.318, 0.273, 12.326], [9.85, 0.458, 8.729], [9.504, 9.3, 11.013], [9.698, 0.993, 15.858], [2.459, 1.401, 12.427], [1.694, 7.05, 10.975], [3.967, 4.629, 5.422], [7.546, 1.38, 7.993], [0.984, 8.976, 9.294], [-0.013, 1.715, 14.697], [3.644, 0.997, 6.904], [3.87, 9.921, 6.474], [9.304, 4.615, 6.466], [2.819, 3.888, 12.837], [1.226, 3.705, 5.714], [9.078, 5.75, 9.657], [9.521, 3.442, 11.418], [8.76, 9.914, 6.647], [3.258, 1.998, 5.658], [10.471, 10.067, 9.921], [8.681, 7.71, 13.325], [6.158, 2.116, 10.005], [-0.048, 0.601, 13.356], [6.997, 1.462, 15.617], [2.073, 2.758, 8.581], [1.734, 4.569, 16.339], [2.984, 9.156, 22.276], [3.028, 0.682, 16.038], [0.139, 5.044, 18.945], [1.231, 8.041, 22.562], [1.918, 10.329, 20.145], [10.394, 8.725, 15.623], [2.764, 4.573, 19.208], [4.47, 0.168, 19.222], [8.289, 7.928, 20.422], [4.956, 2.48, 20.335], [5.561, 7.031, 18.204], [3.006, 1.451, 19.846], [3.255, 6.268, 20.008], [6.92, 1.95, 18.407], [9.982, 0.128, 23.664], [8.231, 4.226, 24.09], [4.73, 4.225, 24.098], [1.158, 7.518, 20.418], [8.233, 1.42, 24.039], [1.234, 9.48, 24.088], [4.61, 7.898, 20.502], [7.51, 5.073, 14.334], [4.435, 4.982, 15.087], [9.981, 9.156, 22.275], [8.23, 9.478, 24.09], [4.731, 6.668, 24.041], [2.983, 5.376, 23.666], [9.979, 1.378, 22.08], [2.984, 0.125, 23.667], [1.229, 6.67, 24.033], [7.803, 5.523, 19.609], [1.228, 1.421, 24.037], [9.817, 1.568, 19.979], [9.779, 6.41, 19.908], [10.223, 10.391, 18.759], [6.482, 0.126, 23.667], [2.984, 3.906, 22.276], [8.23, 2.79, 22.564], [8.197, 2.784, 20.468], [6.478, 3.907, 22.277], [2.983, 1.379, 22.084], [4.732, 9.477, 24.094], [5.58, 6.097, 16.407], [6.476, 6.63, 22.085], [7.219, 7.189, 16.088], [6.479, 9.157, 22.274], [1.167, 2.492, 20.374], [9.981, 6.628, 22.08], [8.23, 8.041, 22.564], [6.48, 5.375, 23.668], [1.304, 8.994, 18.917], [6.447, 9.211, 19.083], [8.527, 9.275, 18.736], [2.618, 9.727, 17.461], [4.572, 8.832, 17.969], [1.234, 4.228, 24.09], [2.983, 6.629, 22.083], [4.735, 1.42, 24.043], [7.85, 9.981, 16.966], [8.233, 6.667, 24.034], [6.435, 3.981, 19.367], [6.414, 7.077, 19.999], [9.983, 3.904, 22.275], [4.732, 8.039, 22.565], [1.233, 2.79, 22.563], [9.983, 5.376, 23.663], [8.231, 0.183, 20.167], [6.296, 0.788, 19.948], [2.873, 7.572, 18.518], [4.731, 2.789, 22.567], [6.48, 1.381, 22.083], [5.149, 5.352, 20.161], [4.299, 7.644, 16.231], [1.334, 3.7, 18.138], [9.841, 5.767, 15.245], [8.935, 7.556, 15.398], [8.421, 1.984, 17.009], [9.785, 3.156, 14.395], [1.881, 6.85, 13.605], [2.43, 1.977, 17.939], [2.541, 9.876, 14.81], [2.776, 3.82, 14.863], [5.968, 3.167, 14.436], [7.796, 6.065, 12.554], [1.534, 2.002, 15.068], [7.355, 9.648, 14.394], [5.874, 4.464, 17.574], [5.233, 10.166, 16.336], [9.942, 7.804, 18.42], [8.603, 9.685, 12.743], [9.001, 4.508, 12.503], [9.978, 2.546, 18.196], [2.019, 7.702, 15.671], [4.035, 2.28, 15.255]]}, "run_times": ["melt and quench of 2 cells with the learned potential PET-MAD, 64 runs (167 atoms): 2,199 to 6,487 s each on 4 vCPUs (AMD EPYC, Intel Xeon).", "r²SCAN relaxation, 127 runs (167 atoms): 126 to 1,233 s each on 16 vCPUs (AMD EPYC, Intel Xeon).", "HSE06 single point, 4 runs (167 atoms): 661 to 1,401 s each on 16 vCPUs (AMD EPYC, Intel Xeon)."]}